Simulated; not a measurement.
{"material": "amorphous SiO₂/largely crystalline HfO₂ with an oxide layer of 50% B and 50% P", "family": "dipole layers between amorphous silica and largely crystalline hafnia", "design": {"dopant": "P", "codopant": "B", "share": 50}, "added_cations_1e14_per_cm2": {"B": 3.63, "P": 3.63}, "method": "Learned potentials made this structure. NEP89 quenched the two films, and PET-MAD relaxed them, and then, with every mass set to 25 u, melted the middle of the stack at 5000 K, held it at 3200 K for 4.5 ps, cooled it to 1400 K in 9 ps and then to 100 K, and relaxed it. r²SCAN at 500 eV (PAW, Γ point, dipole correction) then relaxed it for up to 12 steps, towards 0.12 eV/Å. Atoms tagged 0 stayed where the potentials put them, and those tagged 2 moved as one body. The undoped stacks' and crystalline oxides' values were calculated beforehand in the DFT code, with the same PAW files. A threshold shift is the vacuum step of a blank, which is the same stack with a layer of HfO₂, less this stack's. In trials with P alone, no chain of bonds joined the silica to the hafnia in 3 of 16 cells. The shift of such a cell is that of two separate faces with the oxide between them, and not of a bonded gate stack.", "check_against_measurements": "This method missed its check: for six elements, differences between mean shifts were 0.32 V off, where 0.25 was allowed and predicting no change gives 0.44. That supports a large change's direction, and not its size. The other quantities are unchecked. No measured shift was compared for B. No measured shift was compared for P.", "limits": "There is no silicon channel, gate metal or fixed charge, and the layer was put at the interface by hand. The potentials have no explicit long-range electrostatics. PET-MAD's energies favour large dipoles more than r²SCAN's do, so it probably exaggerates differences between layers. The slab's free faces can set its gap. The melt's height is fixed by an assumed volume for each oxide, which the added thickness mostly repeats.", "note": "This is one small glass. Its step scatters from glass to glass by 0.6 to 1.2 V, depending on the layer, so only the mean of many is a prediction. A state's shares are as the DFT code divides it among the atoms, and another division would give other shares.", "zero_of_the_shifts": "The blank only adds HfO₂ to HfO₂, which should shift nothing, yet its vacuum step lies 0.26 ± 0.05 V from that of the stack with no layer, for an unknown cause. So the zero of these shifts is unsure by about that much, and those from the blank were mostly more negative than the measured ones.", "threshold_shift_of_all_cells_V": {"mean": -0.343, "standard_error": 0.113, "cells": 126, "mean_from_the_stack_with_no_layer": -0.078}, "r2SCAN": {"vacuum_step_hafnia_less_silica_eV": 0.302, "slab_gap_eV": 3.71, "highest_filled_state_shares": {"Si": 0.0, "O": 0.93, "Hf": 0.04, "P": 0.0, "B": 0.03}, "lowest_empty_state_shares": {"Si": 0.26, "O": 0.72, "Hf": 0.0, "P": 0.01, "B": 0.01}, "threshold_shift_V": -1.903, "largest_force_left_eV_per_angstrom": 0.046, "dopants": {"B": {"effective_coordination_number": 2.92, "oxygen_bond_angstrom": 1.371, "share_of_its_oxygens_on_Si": 0.17, "share_of_its_oxygens_on_Hf": 0.58}, "P": {"effective_coordination_number": 3.88, "oxygen_bond_angstrom": 1.537, "share_of_its_oxygens_on_Si": 0.13, "share_of_its_oxygens_on_Hf": 0.6}}, "Si_O_Si_bridges": 46, "oxygens_on_one_Si": 4, "O_O_bonds": 0}, "structure_from_the_learned_potentials": {"cell_angstrom": [10.5, 10.5, 29.0], "elements": "Si Si Si Si O Si O O O O O O O O Si O Si O O O O Si Si O Si O Si Si O Si O Si O O Si O O Si Si O Si O O O Si O Si O O O O O O O O Si O O O Si O O O O O O Si O O O Si O O O O Hf Hf Hf O O Hf O Hf O Hf O O Hf O O Hf Hf O O Hf Hf O O Hf Hf O O O O Hf O O Hf O Hf O O Hf O O O O O O O Hf O O O O Hf Hf O O O O O Hf Hf O O O O O O O O Hf Hf P B O B O O P O O P O O B B O O O O O P O O O O", "tags": "101101010100101010011001100100000010100100011100110111110010110101011110122222222111122111122121111111221112212121212212111211212211122212122222111111111111111111111111", "positions_angstrom": [[5.521, 10.33, 11.575], [0.029, 0.477, 6.106], [3.608, 1.854, 11.441], [1.39, 1.003, 9.709], [0.359, 4.674, 5.467], [9.624, 2.687, 10.877], [9.82, 3.483, 7.489], [9.173, 1.344, 11.67], [0.684, 6.24, 7.677], [7.063, 10.495, 11.888], [0.181, 1.954, 5.455], [3.672, 9.9, 7.759], [9.837, 7.565, 9.924], [10.15, 7.222, 5.478], [4.425, 3.962, 9.393], [7.643, 7.976, 5.556], [10.263, 6.243, 9.02], [6.54, 6.491, 7.354], [8.519, 3.264, 5.186], [5.191, 10.334, 9.972], [1.898, 10.327, 14.602], [5.299, 6.483, 8.366], [2.772, 0.63, 7.157], [2.553, 2.698, 12.358], [8.539, 10.405, 11.293], [7.267, 3.893, 7.409], [9.726, 9.904, 8.627], [3.328, 5.19, 11.758], [4.418, 3.445, 7.858], [9.18, 8.419, 5.983], [9.658, 9.838, 5.307], [4.358, 3.107, 6.287], [4.987, 6.878, 5.276], [2.139, 1.494, 8.385], [0.405, 5.201, 11.727], [1.559, 10.446, 6.315], [5.039, 8.932, 12.224], [0.732, 6.16, 6.047], [6.57, 6.749, 5.766], [5.172, 7.965, 8.98], [3.713, 6.039, 5.938], [9.44, 8.628, 7.602], [3.912, 6.239, 7.542], [4.558, 2.649, 10.357], [4.226, 9.264, 9.204], [3.936, 6.664, 11.75], [8.556, 4.02, 8.364], [9.779, 0.637, 7.551], [4.682, 1.009, 12.297], [10.173, 6.531, 12.32], [2.232, 6.563, 5.545], [0.461, 2.241, 10.106], [5.49, 5.224, 9.395], [9.266, 9.096, 11.951], [8.532, 3.186, 9.766], [9.26, 7.557, 11.46], [7.074, 5.351, 5.116], [8.817, 5.601, 8.687], [9.993, 3.872, 11.937], [9.993, 3.36, 5.878], [0.564, 5.354, 10.117], [2.586, 0.794, 10.763], [3.708, 4.437, 5.59], [0.616, 10.083, 9.475], [3.584, 1.677, 6.198], [1.865, 5.196, 12.431], [7.146, 3.866, 5.784], [3.193, 4.654, 10.237], [3.158, 8.738, 10.378], [8.521, 10.15, 9.682], [3.638, 8.228, 11.867], [5.812, 2.971, 5.554], [1.941, 2.05, 16.624], [0.763, 6.686, 23.832], [7.766, 6.686, 23.824], [4.266, 0.067, 22.354], [6.015, 2.732, 23.454], [7.766, 0.069, 22.356], [6.015, 4.202, 22.062], [9.518, 6.731, 21.869], [9.515, 2.731, 23.461], [5.322, 0.966, 15.76], [3.415, 0.799, 15.821], [0.695, 5.419, 20.225], [0.705, 7.546, 17.266], [6.017, 6.73, 21.869], [9.516, 4.202, 22.07], [6.926, 2.056, 15.967], [4.48, 4.404, 12.706], [5.695, 3.382, 19.667], [6.329, 7.465, 19.882], [7.766, 5.317, 22.351], [7.762, 3.879, 23.882], [2.449, 8.166, 17.941], [0.766, 5.319, 22.357], [7.072, 4.221, 18.366], [6.642, 1.915, 17.922], [8.064, 8.336, 19.925], [0.265, 4.372, 18.448], [2.508, 1.266, 19.542], [5.933, 9.512, 18.754], [3.433, 2.984, 19.317], [2.512, 1.482, 21.872], [2.514, 9.455, 22.07], [9.656, 1.592, 19.768], [0.764, 0.342, 20.235], [1.138, 2.854, 14.306], [0.764, 0.069, 22.357], [6.017, 1.479, 21.871], [4.314, 8.805, 17.73], [2.512, 6.733, 21.873], [3.72, 9.141, 15.508], [4.266, 5.318, 22.353], [6.379, 5.97, 13.494], [4.267, 6.684, 23.827], [0.625, 7.873, 19.366], [9.514, 9.454, 22.065], [4.266, 3.877, 23.88], [4.205, 0.396, 20.295], [6.016, 9.451, 22.065], [6.041, 0.939, 19.543], [0.88, 2.636, 19.222], [7.852, 0.61, 20.246], [0.765, 1.437, 23.832], [9.549, 0.788, 17.932], [9.403, 6.94, 19.841], [2.515, 2.731, 23.457], [9.682, 6.203, 17.931], [7.764, 9.128, 23.882], [0.762, 9.129, 23.883], [7.72, 5.663, 20.224], [1.738, 5.763, 17.892], [2.458, 6.714, 19.58], [2.514, 7.982, 23.458], [4.266, 9.126, 23.881], [0.766, 3.879, 23.884], [5.328, 4.745, 17.211], [7.766, 1.436, 23.831], [4.276, 7.721, 19.551], [4.265, 1.435, 23.826], [2.516, 4.204, 22.068], [9.515, 1.482, 21.875], [6.016, 7.98, 23.454], [9.514, 7.98, 23.455], [0.77, 2.505, 15.794], [5.5, 6.068, 17.296], [7.746, 6.92, 11.626], [4.394, 3.86, 19.671], [7.735, 3.745, 16.564], [8.961, 3.463, 19.107], [9.509, 0.211, 16.542], [3.445, 2.323, 14.497], [4.067, 5.158, 20.121], [5.961, 4.438, 13.184], [0.082, 3.662, 16.455], [6.895, 4.594, 11.873], [7.096, 5.944, 12.266], [2.423, 2.621, 13.735], [6.577, 6.367, 18.202], [6.303, 3.361, 14.127], [3.347, 0.265, 17.823], [1.532, 7.842, 15.317], [8.136, 0.377, 15.899], [2.417, 8.892, 14.668], [4.866, 7.135, 16.775], [10.084, 9.309, 16.556], [2.658, 8.427, 13.174], [10.324, 1.249, 15.598]]}, "structure_after_r2SCAN": {"cell_angstrom": [10.5, 10.5, 29.0], "elements": "Si Si Si Si O Si O O O O O O O O Si O Si O O O O Si Si O Si O Si Si O Si O Si O O Si O O Si Si O Si O O O Si O Si O O O O O O O O Si O O O Si O O O O O O Si O O O Si O O O O Hf Hf Hf O O Hf O Hf O Hf O O Hf O O Hf Hf O O Hf Hf O O Hf Hf O O O O Hf O O Hf O Hf O O Hf O O O O O O O Hf O O O O Hf Hf O O O O O Hf Hf O O O O O O O O Hf Hf P B O B O O P O O P O O B B O O O O O P O O O O", "tags": "101101010100101010011001100100000010100100011100110111110010110101011110122222222111122111122121111111221112212121212212111211212211122212122222111111111111111111111111", "positions_angstrom": [[5.518, 10.318, 11.543], [0.029, 0.477, 6.106], [3.638, 1.868, 11.381], [1.394, 0.996, 9.715], [0.359, 4.674, 5.467], [9.608, 2.691, 10.87], [9.82, 3.483, 7.489], [9.118, 1.378, 11.677], [0.684, 6.24, 7.677], [7.06, 10.433, 11.875], [0.181, 1.954, 5.455], [3.672, 9.9, 7.759], [9.859, 7.593, 9.904], [10.15, 7.222, 5.478], [4.428, 3.972, 9.377], [7.643, 7.976, 5.556], [10.261, 6.254, 9.018], [6.54, 6.491, 7.354], [8.519, 3.264, 5.186], [5.217, 10.353, 9.93], [1.803, 10.537, 14.288], [5.299, 6.483, 8.366], [2.772, 0.63, 7.157], [2.581, 2.815, 12.169], [8.542, 10.42, 11.297], [7.267, 3.893, 7.409], [9.726, 9.904, 8.627], [3.275, 5.208, 11.668], [4.418, 3.445, 7.858], [9.18, 8.419, 5.983], [9.658, 9.838, 5.307], [4.358, 3.107, 6.287], [4.987, 6.878, 5.276], [2.139, 1.494, 8.385], [0.369, 5.219, 11.718], [1.559, 10.446, 6.315], [4.992, 8.912, 12.119], [0.732, 6.16, 6.047], [6.57, 6.749, 5.766], [5.216, 7.977, 8.952], [3.713, 6.039, 5.938], [9.44, 8.628, 7.602], [3.912, 6.239, 7.542], [4.608, 2.662, 10.32], [4.268, 9.276, 9.16], [3.831, 6.699, 11.61], [8.556, 4.02, 8.364], [9.779, 0.637, 7.551], [4.687, 1.012, 12.257], [10.13, 6.546, 12.302], [2.232, 6.563, 5.545], [0.442, 2.216, 10.109], [5.489, 5.232, 9.388], [9.34, 9.151, 11.939], [8.52, 3.173, 9.747], [9.282, 7.616, 11.443], [7.074, 5.351, 5.116], [8.817, 5.601, 8.687], [9.955, 3.895, 11.903], [9.993, 3.36, 5.878], [0.553, 5.364, 10.109], [2.605, 0.789, 10.747], [3.708, 4.437, 5.59], [0.622, 10.078, 9.459], [3.584, 1.677, 6.198], [1.837, 5.23, 12.393], [7.146, 3.866, 5.784], [3.156, 4.65, 10.148], [3.134, 8.765, 10.232], [8.526, 10.168, 9.68], [3.574, 8.263, 11.726], [5.812, 2.971, 5.554], [1.782, 2.141, 16.348], [0.667, 6.9, 23.473], [7.67, 6.899, 23.466], [4.17, 0.281, 21.995], [5.919, 2.945, 23.096], [7.67, 0.282, 21.997], [5.92, 4.416, 21.703], [9.422, 6.944, 21.51], [9.419, 2.945, 23.102], [5.256, 1.12, 15.511], [3.353, 0.977, 15.561], [0.593, 5.628, 19.872], [0.6, 7.731, 16.954], [5.921, 6.943, 21.51], [9.42, 4.416, 21.712], [6.878, 2.206, 15.686], [4.492, 4.493, 12.56], [5.575, 3.592, 19.291], [6.229, 7.644, 19.529], [7.67, 5.53, 21.993], [7.666, 4.093, 23.523], [2.354, 8.353, 17.607], [0.67, 5.532, 21.998], [6.994, 4.412, 18.018], [6.597, 2.124, 17.623], [7.957, 8.525, 19.561], [0.174, 4.567, 18.122], [2.405, 1.485, 19.223], [5.836, 9.701, 18.417], [3.312, 3.208, 18.921], [2.416, 1.696, 21.513], [2.418, 9.669, 21.712], [9.55, 1.792, 19.423], [0.662, 0.547, 19.871], [1.076, 2.994, 14.023], [0.668, 0.283, 21.999], [5.921, 1.693, 21.513], [4.225, 8.977, 17.409], [2.416, 6.947, 21.515], [3.626, 9.326, 15.178], [4.17, 5.531, 21.994], [6.366, 6.046, 13.397], [4.171, 6.898, 23.469], [0.512, 8.078, 19.02], [9.419, 9.667, 21.707], [4.17, 4.09, 23.521], [4.107, 0.621, 19.946], [5.92, 9.665, 21.706], [5.948, 1.131, 19.212], [0.777, 2.843, 18.899], [7.758, 0.801, 19.892], [0.669, 1.65, 23.474], [9.436, 0.999, 17.57], [9.297, 7.139, 19.494], [2.419, 2.944, 23.099], [9.581, 6.4, 17.578], [7.668, 9.341, 23.523], [0.666, 9.342, 23.524], [7.626, 5.857, 19.854], [1.643, 5.957, 17.555], [2.362, 6.921, 19.238], [2.418, 8.195, 23.1], [4.17, 9.34, 23.523], [0.67, 4.093, 23.526], [5.263, 4.892, 16.781], [7.67, 1.65, 23.472], [4.183, 7.93, 19.217], [4.169, 1.648, 23.468], [2.42, 4.417, 21.71], [9.419, 1.696, 21.516], [5.92, 8.193, 23.096], [9.418, 8.194, 23.096], [0.654, 2.658, 15.5], [5.385, 6.218, 16.92], [7.735, 7.077, 11.574], [4.279, 4.072, 19.291], [7.696, 3.909, 16.227], [8.873, 3.668, 18.766], [9.4, 0.383, 16.199], [3.4, 2.586, 14.338], [3.964, 5.368, 19.749], [5.969, 4.535, 13.006], [0.007, 3.855, 16.122], [6.902, 4.754, 11.711], [7.089, 6.079, 12.176], [2.384, 2.805, 13.548], [6.44, 6.526, 17.852], [6.339, 3.39, 13.846], [3.27, 0.437, 17.512], [1.413, 8.049, 15.011], [8.023, 0.483, 15.554], [2.299, 9.1, 14.386], [4.726, 7.29, 16.435], [10.015, 9.506, 16.21], [2.517, 8.591, 12.902], [10.163, 1.453, 15.239]]}, "run_times": ["melt and quench of 2 cells with the learned potential PET-MAD, 64 runs (168 atoms): 2,124 to 6,098 s each on 4 vCPUs (AMD EPYC, Intel Xeon).", "r²SCAN relaxation, 128 runs (168 atoms): 118 to 1,279 s each on 16 vCPUs (AMD EPYC, Intel Xeon).", "HSE06 single point, 4 runs (168 atoms): 417 to 1,063 s each on 16 vCPUs (AMD EPYC, Intel Xeon)."]}